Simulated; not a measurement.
{"formula": "Li2TlAlTe4", "space_group": "I-4", "property": "electric field gradients and quadrupole couplings", "method": {"name": "r²SCAN+rVV10", "program": "dft", "known_error": "In our tests on 74 crystals, 83 quadrupole couplings of various elements lay typically 10% from the measured ones, and within 25% four times in five, though small ones can be far off."}, "notes": ["The gradients are for atoms at rest. Vzz is the tensor's principal value of largest size. A coupling is the size of eQVzz/h, for the isotope's tabulated quadrupole moment Q (Stone, IAEA, INDC(NDS)-0833, 2021). A site's number counts its element's sites in the structure's order.", "Spin–orbit coupling is left out, which can move the gradients at and beside Tl and Te. In our tests it moved some heavy elements' by next to nothing, and Bi's in Bi₂Se₃ by over half.", "We haven't compared a gradient at Tl with measurement, so the known error doesn't cover it.", "The remaining notes are on the crystal's structure and ground state.", "The gap in r²SCAN+rVV10 is typically 20 to 30% too narrow, by our tests.", "With spin–orbit coupling a gap in r²SCAN+rVV10 is usually too narrow, so it needn't be nearer the real one than the gap without."], "caution": "Some of these results are doubtful; see the notes after them.", "structure": {"cell": {"a": 6.405, "c": 12.332}, "sites": [["Li", "2a", 0, 0, 0], ["Li", "2c", 0, 0.5, 0.25], ["Tl", "2b", 0, 0, 0.5], ["Al", "2d", 0, 0.5, 0.75], ["Te", "8g", 0.2316, 0.2496, 0.8671]], "relaxed_in": "r²SCAN+rVV10", "starting_structure": "a calculated one from the Open Quantum Materials Database"}, "values": {"sites": {"Li1": {"Vzz_1e21_V_per_m2": 0.0}, "Li2": {"Vzz_1e21_V_per_m2": 0.062, "asymmetry": 0.0, "isotope": "7Li", "quadrupole_coupling_size_MHz": 0.06, "highest_NQR_line_MHz": 0.03}, "Tl": {"Vzz_1e21_V_per_m2": -0.76, "asymmetry": 0.0}, "Al": {"Vzz_1e21_V_per_m2": 0.31, "asymmetry": 0.0, "Vzz_axis": "along c", "isotope": "27Al", "quadrupole_coupling_size_MHz": 1.09, "highest_NQR_line_MHz": 0.326}, "Te": {"Vzz_1e21_V_per_m2": -35.6, "asymmetry": 0.89}}}, "ground_state": {"method": "r²SCAN+rVV10", "program": "dft", "energy_above_hull_meV_per_atom": 44, "magnetic_order": "none"}, "notes_on_the_results": {"notes": ["By Löwdin's projections, Al's p orbital along the axis of Vzz holds 0.59 electrons, and the two across it 0.61 each on average. These counts move charge from anions to cations, so they compare only between sites with like neighbours, and to about 0.03 electron. In our tests an imbalance of under 0.2 electron followed the gradient poorly.", "At Li1, Vzz is under 0.005 in size, and is counted as zero.", "Where the asymmetry is near 1, Vzz's sign and axis say little."]}, "run_times": {"this_property": ["r²SCAN+rVV10 single point with electric field gradients (8 atoms, 144 k-points): 29 s on 4 vCPUs (Intel Xeon).", "r²SCAN+rVV10 single point (8 atoms, 144 k-points): 43 s on 4 vCPUs (Intel Xeon).", "Together these used 4.8 vCPU-minutes."]}}